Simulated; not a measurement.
{"series": "Pd in the voids of amorphous compounds that are half Ta", "what_changes": "the other half", "about": "These values are gathered from the members' own records, and the series may have further members that aren't given here. A pair of members is compared in the methods that have both. The methods disagree on it if two put it in opposite orders, each by more than any stated margin, and it's otherwise too close to tell if one is within that margin. Signs are counted likewise. A percentage is null where the mean size is within the margin. Agreement between methods doesn't show that they're right.", "quantities": [{"quantity": "the mean solution energy of an extra atom that was put into a void, against its element, in eV", "methods_and_checks": ["Plane-wave PAW DFT, on paths that a learned potential proposed, in cells of 100 to 120 atoms that learned potentials quenched. The other methods are single points on them, and PBEsol's and RPBE's are scaled to their own volumes. This missed its check. It rests on three loose measurements of Cu's activation energy, with a mark of 25% on average. The last probably includes the energy of solution, and our mean top over the element is 58% under it. We found no value that we could use for amorphous Ta–N, Ta–Si–N, Ti–Si–N, W–N or a carbide. In 32 scored cases in metallic glasses the same barrier was on average 53% off, and too low in all. So these single hops' barriers and rates shouldn't be taken for those of long-range diffusion. No solution energy was checked. Sites differ, so in nitrides and carbides a case's mean solution energy has a standard error of about 0.24 eV (34% of its typical size), and its mean barrier one of 0.23 eV (18%). In other hosts those are 0.16 eV (26%) and 0.18 eV (16%)."], "members": [{"member": "amorphous TaC", "note": "Its record has doubts on 4 of 6 places.", "r²SCAN": -0.55, "PBEsol": -0.98, "RPBE": -0.51}, {"member": "amorphous Ta₅₀C₂₅N₂₅", "note": "Its record has doubts on 4 of 6 places.", "PBEsol": 0.01, "RPBE": 0.35}, {"member": "amorphous TaN", "note": "In 1 of 6 places it took a host atom's site. Its record has doubts on 2 of 6 places.", "r²SCAN": 0.27, "PBEsol": 0.07, "RPBE": 0.38}, {"member": "amorphous Ta₅₀N₃₂O₁₈", "note": "In 1 of 6 places it took a host atom's site. Its record has doubts on 1 of 6 places.", "r²SCAN": 0.82, "PBEsol": 0.76, "RPBE": 0.99}]}, {"quantity": "the mean barrier of the lowest single hop that was found from where it came to rest, in eV", "methods_and_checks": ["Plane-wave PAW DFT, on paths that a learned potential proposed, in cells of 100 to 120 atoms that learned potentials quenched. The other methods are single points on them, and PBEsol's and RPBE's are scaled to their own volumes. This missed its check. It rests on three loose measurements of Cu's activation energy, with a mark of 25% on average. The last probably includes the energy of solution, and our mean top over the element is 58% under it. We found no value that we could use for amorphous Ta–N, Ta–Si–N, Ti–Si–N, W–N or a carbide. In 32 scored cases in metallic glasses the same barrier was on average 53% off, and too low in all. So these single hops' barriers and rates shouldn't be taken for those of long-range diffusion. No solution energy was checked. Sites differ, so in nitrides and carbides a case's mean solution energy has a standard error of about 0.24 eV (34% of its typical size), and its mean barrier one of 0.23 eV (18%). In other hosts those are 0.16 eV (26%) and 0.18 eV (16%)."], "members": [{"member": "amorphous TaC", "note": "Its record has doubts on 4 of 6 places.", "r²SCAN": 1.44, "PBEsol": 1.55, "RPBE": 1.34}, {"member": "amorphous Ta₅₀C₂₅N₂₅", "note": "Its record has doubts on 4 of 6 places.", "r²SCAN": 1.71, "PBEsol": 1.67, "RPBE": 1.55}, {"member": "amorphous TaN", "note": "In 1 of 6 places it took a host atom's site. Its record has doubts on 2 of 6 places.", "r²SCAN": 2.2, "PBEsol": 2.19, "RPBE": 2.03}, {"member": "amorphous Ta₅₀N₃₂O₁₈", "note": "In 1 of 6 places it took a host atom's site. Its record has doubts on 1 of 6 places.", "r²SCAN": 1.19, "PBEsol": 1.22, "RPBE": 1.17}], "agreement": {"margin": 0.05, "all methods": {"on_each_member's_sign": {"agree": 4, "disagree": 0}, "on_each_pair's_order": {"agree": 6, "disagree": 0}}, "PBEsol against r²SCAN": {"on_each_member's_sign": {"agree": 4, "disagree": 0}, "on_each_pair's_order": {"agree": 6, "disagree": 0}, "mean_difference": 0.0225, "mean_absolute_difference_as_percent_of_the_mean_size": 2.9, "mean_absolute_difference_in_changes_between_members_as_percent_of_their_mean_size": 14.8}, "RPBE against r²SCAN": {"on_each_member's_sign": {"agree": 4, "disagree": 0}, "on_each_pair's_order": {"agree": 6, "disagree": 0}, "mean_difference": -0.113, "mean_absolute_difference_as_percent_of_the_mean_size": 6.9, "mean_absolute_difference_in_changes_between_members_as_percent_of_their_mean_size": 15.5}}}, {"quantity": "the mean energy at that hop's top, against the guest's element, in eV", "methods_and_checks": ["Plane-wave PAW DFT, on paths that a learned potential proposed, in cells of 100 to 120 atoms that learned potentials quenched. The other methods are single points on them, and PBEsol's and RPBE's are scaled to their own volumes. This missed its check. It rests on three loose measurements of Cu's activation energy, with a mark of 25% on average. The last probably includes the energy of solution, and our mean top over the element is 58% under it. We found no value that we could use for amorphous Ta–N, Ta–Si–N, Ti–Si–N, W–N or a carbide. In 32 scored cases in metallic glasses the same barrier was on average 53% off, and too low in all. So these single hops' barriers and rates shouldn't be taken for those of long-range diffusion. No solution energy was checked. Sites differ, so in nitrides and carbides a case's mean solution energy has a standard error of about 0.24 eV (34% of its typical size), and its mean barrier one of 0.23 eV (18%). In other hosts those are 0.16 eV (26%) and 0.18 eV (16%)."], "members": [{"member": "amorphous TaC", "note": "Its record has doubts on 4 of 6 places.", "r²SCAN": 0.89, "PBEsol": 0.57, "RPBE": 0.84}, {"member": "amorphous Ta₅₀C₂₅N₂₅", "note": "Its record has doubts on 4 of 6 places.", "r²SCAN": 2.03, "PBEsol": 1.68, "RPBE": 1.9}, {"member": "amorphous TaN", "note": "In 1 of 6 places it took a host atom's site. Its record has doubts on 2 of 6 places.", "r²SCAN": 2.46, "PBEsol": 2.26, "RPBE": 2.41}, {"member": "amorphous Ta₅₀N₃₂O₁₈", "note": "In 1 of 6 places it took a host atom's site. Its record has doubts on 1 of 6 places.", "r²SCAN": 2.01, "PBEsol": 1.98, "RPBE": 2.16}], "agreement": {"margin": 0.05, "all methods": {"on_each_member's_sign": {"agree": 4, "disagree": 0}, "on_each_pair's_order": {"agree": 5, "disagree": 0, "too_close_to_tell": 1}}, "PBEsol against r²SCAN": {"on_each_member's_sign": {"agree": 4, "disagree": 0}, "on_each_pair's_order": {"agree": 5, "disagree": 0, "too_close_to_tell": 1}, "mean_difference": -0.225, "mean_absolute_difference_as_percent_of_the_mean_size": 12.2, "mean_absolute_difference_in_changes_between_members_as_percent_of_their_mean_size": 22.8}, "RPBE against r²SCAN": {"on_each_member's_sign": {"agree": 4, "disagree": 0}, "on_each_pair's_order": {"agree": 5, "disagree": 0, "too_close_to_tell": 1}, "mean_difference": -0.02, "mean_absolute_difference_as_percent_of_the_mean_size": 5.1, "mean_absolute_difference_in_changes_between_members_as_percent_of_their_mean_size": 17.8}}}]}